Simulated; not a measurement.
{"formula": "YHf3Ir2", "space_group": "Pmc2_1", "property": "Bader charges", "method": {"name": "r²SCAN, with Bader's analysis of the density", "program": "our DFT code", "known_error": "In our tests on over 100 crystals, our DFT code's and VASP's mean charges of an element differed by 0.01 e in the median, and by about 0.3 e at most, in perchlorates, where our DFT code's match a calculation with all the electrons."}, "notes": ["Sites are numbered by element in the order of the structure's list, and are given only where an element's atoms differ by 0.05 e or more.", "A Bader charge is not an oxidation state: in a salt it's usually smaller, and in an alloy it also counts how the atoms share the space.", "Our own script averages the atoms' charges, and gives any maximum of the density on a bond between two like atoms of a non-metal or metalloid to those atoms.", "Electrons between the atoms, as in an electride, count as an atom's unless the density has a maximum there.", "The values leave out spin–orbit coupling."], "values": {"mean_charges_e": {"Y": 1.57, "Hf": 1.44, "Ir": -2.95}, "charges_of_unlike_sites_e": {"Hf1": 1.46, "Hf2": 1.37, "Hf3": 1.5}, "mean_basin_volumes_Å3": {"Y": 15.4, "Hf": 15.5, "Ir": 31.7}}, "structure": {"cell": {"a": 4.527, "b": 8.2, "c": 6.753}, "sites": [["Y", "2a", 0, 0.0719, 0], ["Hf", "2a", 0, 0.3343, 0.3645], ["Hf", "2b", 0.5, 0.1796, 0.6558], ["Hf", "2b", 0.5, 0.4253, 0.0203], ["Ir", "2a", 0, 0.3469, 0.7562], ["Ir", "2b", 0.5, 0.17, 0.2661]], "relaxed_in": "r²SCAN", "starting_structure": "a calculated one from the Alexandria database"}, "ground_state": {"method": "r²SCAN", "program": "our DFT code", "energy_above_hull_meV_per_atom": 22, "magnetic_order": "none"}, "run_times": {"this_property": ["Our DFT code, r²SCAN single point with Bader charges (12 atoms, 360 k-points): 34 s on 16 vCPUs (AMD EPYC)."]}}